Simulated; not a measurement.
{"formula": "RbGeI3", "space_group": "Pm-3m", "property": "refractive index and optical absorption", "method": {"name": "r²SCAN+rVV10 by independent particles, moved to HSE06's gap, without excitons, local fields, phonons or spin–orbit coupling", "program": "dft", "known_error": "In our tests on 54 crystals with direct gaps over 1.2 eV, it missed the refractive index measured below the gap by 3% on average, while Abbe numbers were about a quarter too high, and absorption near the edge was often only half the measured."}, "notes": ["The onsets share the error of HSE06's gap. In our tests on 31 oxides and halides of Zn, Cd, Ga, In, Ge, Sn or Sb, HSE06's gap was nearly always narrower than the measured one, by 0.55 eV on average.", "If this is a halide perovskite, its gap with the coupling is far too narrow: in our tests by 0.5 eV with germanium, and in static cubic cells by 1.1 to 2.1 with tin and 1.5 with lead.", "The remaining notes are on the crystal's structure and ground state.", "A real form can lie above another if it is made at high pressure or temperature. DFT can also misrank two forms, as r²SCAN puts rutile above anatase, and hcp Co above bcc.", "The ground state's two gaps alone don't show whether spin–orbit coupling has inverted the bands.", "With spin–orbit coupling a gap in r²SCAN+rVV10 is usually too narrow, unless the bands are inverted, so it needn't be nearer the real one than the gap without."], "caution": "Some of these results are doubtful; see the notes after them.", "structure": {"cell": {"a": 5.848}, "sites": [["Rb", "1a", 0, 0, 0], ["Ge", "1b", 0.5, 0.5, 0.5], ["I", "3c", 0, 0.5, 0.5]], "relaxed_in": "r²SCAN+rVV10", "starting_structure": "a calculated one from the Materials Project"}, "values": {"refractive_index_at_long_wavelengths": 3.12, "electronic_permittivity": 9.74, "refractive_index_at_589_nm": 3.31, "abbe_number": null, "onset_of_direct_absorption_at_1_per_μm_eV": 0.69, "onset_above_band_gap_eV": 0.06, "onset_of_direct_absorption_at_10_per_μm_eV": 1.53, "direct_absorption_at_589_nm_per_μm": 31, "efficiency_of_an_ideal_solar_cell_0.5_μm_thick_by_direct_absorption_percent": 19.3}, "ground_state": {"method": "r²SCAN+rVV10", "program": "dft", "energy_above_hull_meV_per_atom": 41, "magnetic_order": "none"}, "notes_on_the_results": {"notes": ["Every transition is moved up by 0.25 eV, which makes the least direct gap 0.63 eV, as in HSE06. That is also its band gap.", "The transition across r²SCAN+rVV10's least direct gap, at R, is allowed: its Kane energy 2|p|²/m is 11.81 eV, as a mean over polarisations. That is summed over the 3 transitions within about 0.03 eV of the lowest.", "Up to 8 eV, the mean ε₂, smoothed by 0.1 eV, has peaks of 13 at 2.7 eV and 8.4 at 7.2 eV.", "Light of 589 nm lies above the direct gap, so the index there is the real part of a complex one, which we haven't tested and which can change fast with the wavelength. The index doesn't rise from 656 nm to 486, where it is 3.50 and 3.12, so it has no Abbe number.", "Sunlight (AM1.5G) offers 61.3 mA/cm² above the band gap of 0.63 eV, of which a film 500 nm thick on a mirror, with no reflection at its front, absorbs 58.7. With only the radiative loss of a perfect absorber with that gap, a film's efficiency would be 19.3%.", "Where absorption is strong near so narrow a direct gap, a small error in that gap changes the index greatly, even at long wavelengths. So the index, the permittivity and any birefringence may be far off.", "Spin–orbit coupling, which is left out, narrows the least direct gap by 0.25 eV, and may move the onsets by as much. A solar cell's efficiency could be far from this one.", "The remaining notes are on the crystal's structure and ground state.", "The crystal lies 41 meV per atom above another structure of this formula, one from the Materials Project in space group P2_12_12_1.", "In r²SCAN+rVV10, a gap as narrow as this crystal's is often half the real one, or less."]}, "run_times": {"this_property": ["HSE06 single point with band energies (5 atoms, 5×5×5 k-mesh, bands at 2 k-points): 15 s on 16 vCPUs (AMD EPYC).", "r²SCAN+rVV10 single point with independent-particle optics (5 atoms, 256 k-points, 71 bands, k·p interpolation between the k-points): 20 s on 4 vCPUs (AMD EPYC).", "r²SCAN+rVV10 single point with independent-particle optics (5 atoms, 256 k-points, 1 k-point for the optics, 8 empty bands): 11 s on 4 vCPUs (AMD EPYC).", "Together these used 6.1 vCPU-minutes."]}}